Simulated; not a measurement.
{"formula": "Y(CN2)F", "space_group": "P2_1/m", "property": "point defect", "of": {"defect": "interstitial H"}, "method": {"name": "r²SCAN supercell at one k-point, searched from several starting structures in PBEsol, relaxed in VASP, given its energies by single points in our DFT code, corrected for its size, and set against HSE06's band edges", "program": "VASP 6.6.1 for the supercells' structures, with our DFT code for their energies, our DFT code for the band edges and the permittivity, and pydefect 0.10.1 for the correction", "known_error": "Hydrogen's levels were 0.07 eV from measured ones on average in eight semiconductors, though in wide gaps it came out deep where a shallow state is also seen; formation energies were 0.5 eV off for Schottky and Frenkel pairs, nearly all in halides, and a like calculation of neutral oxygen vacancies was 0.8 eV off. All those tests but the oxygen vacancies' had VASP's energies for the supercells, and not our DFT code's. The cells weren't relaxed again in our DFT code, which would usually change the energies only slightly. A capture's relaxation and emission peak are more sensitive to that."}, "notes": ["Charges from +1 to −1 were calculated, in a supercell of 80 atoms whose images lie 10.5 Å apart. There, at one mean-value k-point, away from Γ, VASP relaxed eleven defect structures with PBEsol, and then, with r²SCAN, the best at each charge that the defect held. A relaxation stops, often at its first step in the second functional, once it is predicted to gain under 4 meV more in the first or 8 meV in the second, and that gain is counted. One that runs out of steps may have up to 50 meV left. The size correction (after Kumagai and Oba) uses a static permittivity of 8.2 to 13.9 by axis.", "Only its likeliest places were calculated, so a lower one may have been missed. Only the nearest neighbours are listed, so longer bonds may be left out. HSE06 often makes so wide a gap too narrow, by a few tenths of an eV or, in the widest, by over 2 eV, so levels may lie further from one edge or both than is given, and one just inside the true gap may be missed. The edges' error also passes into the formation energies of charged states, and of those with a shallow or localised carrier.", "The remaining notes are on the crystal's structure and ground state.", "The gap in r²SCAN is typically 20 to 30% too narrow, by our tests."], "structure": {"cell": {"a": 5.421, "b": 3.504, "c": 6.452, "beta": 97.38}, "sites": [["Y", "2e", 0.1443, 0.25, 0.2687], ["C", "2e", 0.3517, 0.25, 0.8318], ["N", "2e", 0.1381, 0.25, 0.8803], ["N", "2e", 0.5595, 0.25, 0.7831], ["F", "2e", 0.8346, 0.25, 0.4867]], "relaxed_in": "r²SCAN", "starting_structure": "a calculated one from the Alexandria database"}, "values": {"host_band_gap_eV": 4.56, "stable_charges": [1, -1], "transition_levels": [{"charges": "+1/-1", "above_valence_band_eV": 2.76, "below_conduction_band_eV": 1.8}], "formation_energy_with_fermi_level_at_valence_band_top_eV": {"+1": -0.56, "0": 2.65, "-1": 4.96}, "formation_energy_with_fermi_level_in_mid_gap_eV": 1.72, "growth_for_these_energies": {"favours_the_defect": "most", "chemical_potentials_from_elements_at_0_K_eV": {"H": -0.71}, "in_equilibrium_with": ["H₂ gas at 1000 K and 1 bar"]}, "capture_of_a_carrier": {"charge_before": -1, "captures": "hole", "zero_phonon_line_eV": 2.31, "relaxation_energy_eV": null, "mean_phonon_energy_meV": null, "huang_rhys_factor": null, "classical_barrier_to_nonradiative_capture_eV": null, "emission_peak_if_radiative_eV": null, "emission_width_at_300_K_eV": null}}, "ground_state": {"method": "r²SCAN", "program": "our DFT code", "energy_above_hull_meV_per_atom": 12, "magnetic_order": "none"}, "notes_on_the_results": {"notes": ["Aligned by the mean electrostatic potential, HSE06's valence-band top lies 0.49 eV below r²SCAN's, and its conduction-band bottom 0.32 eV above r²SCAN's, whose gap is 3.75 eV with the supercell's settings. Unless it is said below, a deep level stays put while those edges move, so its depth changes by that edge's shift.", "The formation energies and levels are from single points in our DFT code with r²SCAN, at the same k-point, on the structures that VASP relaxed: the perfect cell's and the defect's at charges of +1, 0 and −1. The elements' energies are our DFT code's too, as the chemical potentials are. The structures, the spins, the orbitals that decide which states count and the relaxation that follows a capture are VASP's. So are r²SCAN's own gap and band edges above, and the energy by which the perfect crystal traps a carrier, which therefore compares only roughly with the energies here.", "The level (+1/−1) takes more than one electron at once (negative U), and there the charge 0 lies 0.45 eV higher.", "At a charge of +1, it has 1 N at 1.03 Å. At a charge of −1, it has 1 C at 1.11 Å.", "At a charge of −1 the defect can capture a hole from the valence-band top, which frees 2.31 eV. The energy that the atoms then give to phonons is uncertain, since before they move the captured carrier may lie partly in a band, so it isn't given, and nor is what follows from it. Any error in HSE06's gap passes into these energies. This capture is at the level (0/−1), 2.31 eV above the valence-band top and 2.24 eV below the conduction-band bottom. That isn't among the levels above, since the state at a charge of 0 misses being stable by 0.45 eV where it comes nearest. In that state, with one unpaired electron and 51% of the atoms' spin on one C, it has 1 N at 1.03 Å. The hole is taken from its band's edge, though by this method it first traps itself in this crystal, by 0.30 eV, which would lower the zero-phonon line by as much.", "H₂ is taken as no richer than at 1000 K and 1 bar, and all else is at 0 K. Steam and hydrogen's other gaseous compounds are counted only as solids at 0 K, so in a crystal that hydrogen reduces easily the true formation energy is higher. With the Fermi level less than 0.56 eV above the valence-band top its energy is below zero, so it would form until it had pushed the Fermi level back."]}, "run_times": {"this_property": ["Our DFT code, r²SCAN single point (10 atoms, 80 k-points): 6 s on 4 vCPUs (Intel Xeon).", "Our DFT code, HSE06 single point with band energies (10 atoms, 48 k-points, bands at 1 k-point): 19 s on 16 vCPUs (AMD EPYC).", "Our DFT code, r²SCAN single point with band energies (10 atoms, 160 k-points, bands at 4 k-points): 9 s on 4 vCPUs (Intel Xeon).", "Our DFT code, r²SCAN DFPT Γ-point phonons, permittivity and Born charges with their ground state (10 atoms, 80 k-points, further k-points of its own for the field's response): 14 s on 16 vCPUs (AMD EPYC).", "pydefect, finite-size charge corrections, 14 runs: 2 to 3 s each on 4 vCPUs, summing to 33 s.", "Our DFT code, r²SCAN single point, 4 runs (1 k-point): from 17 s (81 atoms, charged cell) to 38 s (81 atoms, spin-polarised) on 4 vCPUs (Intel Xeon), summing to 1.7 min.", "Its runs, timed or not, include those on the perfect crystal, and any on an element, but not those behind its hull of competing phases."]}}